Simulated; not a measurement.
{"formula": "CuC3N3H4Cl", "space_group": "P-1", "property": "one free layer's structure and bands, and the energy to peel it off the crystal", "method": {"name": "r²SCAN+rVV10, with HSE06 for the gap that is marked so", "program": "dft", "known_error": "In our tests its exfoliation energies lay within the wide scatter of measurements for three crystals and 35% under the one measurement for a fourth, the gaps of 11 monolayers were on average a fifth narrower than tunnelling spectra give on a substrate (which itself narrows them), and the ionisation energies of three dichalcogenides were within 0.15 eV of the usual values on a substrate, so that with the narrow gaps their affinities came out 0.4 to 0.6 eV too large, while wide-gap BN's ionisation energy was 1.5 eV too small. Those tests were all without HSE06."}, "notes": ["Here k is in the reciprocal vectors of the layer's cell.", "The layer's values leave out spin–orbit coupling.", "The layer was relaxed with about 14 Å of vacuum between its images, keeping its symmetry, and wasn't tested for distortions or unstable vibrations.", "The space group and the ground state are the bulk crystal's, as are the sizes of the errors in the later notes, though their warnings about the method hold for the layer too.", "The remaining notes are on the crystal's structure and ground state.", "r²SCAN binds monovalent Cu in halides too weakly against divalent Cu and the metal, by 0.3 to 0.5 eV for each Cu atom in our tests against measurement. So it makes the real CuCl, CuBr and CuI unstable, and halides with less Cu too stable.", "r²SCAN+rVV10 puts Cu's and Ag's filled d levels too high, so such a compound's gap is typically 0.6 to 1.1 eV too narrow, and can close."], "caution": "Some of these results are doubtful; see the notes after them.", "values": {"exfoliation_energy_meV_per_Å2": null, "layer_band_gap_eV": null, "layer_spacing_in_the_crystal_Å": 3.59, "shortest_contact_between_layers_Å": 2.55}, "structure": {"free_layer": {"layer_group_in_its_standard_setting": "p-1", "cell": {"a": 6.563, "b": 10.856, "gamma": 89.53}, "columns": ["element", "x", "y", "height_Å"], "atoms": [["Cu", 0.2755, 0.001, -0.191], ["Cu", 0.7245, 0.999, 0.191], ["C", 0.9736, 0.5397, -0.61], ["C", 0.1464, 0.745, -0.423], ["C", 0.1649, 0.2599, -0.283], ["C", 0.8351, 0.7401, 0.283], ["C", 0.8536, 0.255, 0.423], ["C", 0.0264, 0.4603, 0.61], ["N", 0.0995, 0.1471, -0.463], ["N", 0.9834, 0.6694, -0.288], ["N", 0.8991, 0.1448, -0.027], ["N", 0.1009, 0.8552, 0.027], ["N", 0.0166, 0.3306, 0.288], ["N", 0.9005, 0.8529, 0.463], ["H", 0.0792, 0.5207, -1.427], ["H", 0.8205, 0.5189, -0.966], ["H", 0.2892, 0.7207, -0.893], ["H", 0.317, 0.2908, -0.492], ["H", 0.683, 0.7092, 0.492], ["H", 0.7108, 0.2793, 0.893], ["H", 0.1795, 0.4811, 0.966], ["H", 0.9208, 0.4793, 1.427], ["Cl", 0.5273, 0.9217, -1.595], ["Cl", 0.4727, 0.0783, 1.595]], "relaxed_in": "r²SCAN+rVV10"}, "bulk_crystal": {"cell": {"a": 6.503, "b": 6.576, "c": 6.653, "alpha": 81.19, "beta": 66.52, "gamma": 87.49}, "sites": [["Cu", "2i", 0.0062, 0.2683, 0.4738], ["C", "2i", 0.2579, 0.8032, 0.7881], ["C", "2i", 0.3009, 0.1343, 0.7116], ["C", "2i", 0.456, 0.0472, 0.1063], ["N", "2i", 0.1222, 0.8714, 0.6906], ["N", "2i", 0.1487, 0.0843, 0.6436], ["N", "2i", 0.3739, 0.9626, 0.8023], ["H", "2i", 0.28, 0.6453, 0.8477], ["H", "2i", 0.3065, 0.9628, 0.2288], ["H", "2i", 0.3665, 0.2874, 0.6928], ["H", "2i", 0.4163, 0.2088, 0.077], ["Cl", "2i", 0.2804, 0.533, 0.2952]], "relaxed_in": "r²SCAN+rVV10", "starting_structure": "a measured one from the Crystallography Open Database"}}, "ground_state": {"method": "r²SCAN+rVV10", "program": "dft", "energy_above_hull_meV_per_atom": 238, "magnetic_order": "none"}, "notes_on_the_results": {"notes": ["The state of the free layer is in doubt, since its cell was still changing at our limit on its steps. So the relaxed layer's figures are unreliable, and none is given as a value. Its structure is given as its runs left it.", "The layer changes its shape when it's freed, with atoms moving by up to 0.5 Å.", "The layer's gap comes out indirect, with its valence top at k = (0, 0.5) and its conduction bottom at k = (0.5, 0), but by under 0.1 eV, too little for the method to settle.", "In HSE06, by the DFT code, at the same positions and without spin–orbit coupling, the layer's gap is 2.77 eV, direct or nearly so. The crystal's gap in HSE06 is 3.78 eV.", "The shortest contact between the crystal's layers is Cu–H, which may be partly a chemical bond, unlike those in the van der Waals crystals of our tests."]}, "run_times": {"this_property": ["r²SCAN+rVV10 single point, 11 runs (24 atoms): from 7 s (8 k-points, cell with vacuum) to 12 s (64 k-points) on 16 vCPUs (AMD EPYC), summing to 1.7 min.", "r²SCAN+rVV10 relaxation in a fixed cell, 14 runs (24 atoms): from 16 s (8 k-points, cell with vacuum, 7 steps) to 45 s (8 k-points, cell with vacuum, 13 steps) on 16 vCPUs (AMD EPYC), summing to 5.0 min.", "r²SCAN+rVV10 single point with band energies, 2 runs (24 atoms, 12 k-points, cell with vacuum): 21 s (bands at 36 k-points) and 32 s (bands at 45 k-points) on 16 vCPUs (AMD EPYC).", "HSE06 single point with band energies (24 atoms, 4 k-points, bands at 2 k-points, cell with vacuum): 24 s on 32 vCPUs (AMD EPYC).", "HSE06 single point with band energies (24 atoms, 48 k-points, bands at 1 k-point): 34 s on 16 vCPUs (AMD EPYC).", "Together these used 2.4 vCPU-hours."]}}